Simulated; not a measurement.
{"formula": "Sn4PSe3", "space_group": "P2/c", "property": "relaxed structure and formation energy", "method": {"name": "r²SCAN+rVV10", "program": "dft"}, "notes": ["A learned potential took the relaxation's first steps, and DFT finished it. No distortion of lower symmetry was looked for, except any that an order of spins or orbitals brings, so the crystal may be unstable against one.", "The values with spin–orbit coupling rest on a further run, with no atom moved. All the others leave it out.", "The hull is built from a list of measured and predicted phases of these elements, in the same method. Most of those were relaxed by a learned potential and then loosely by DFT, which in a few left the potential's cell as it was.", "The states at the Fermi level are averaged over about 0.1 eV.", "A label such as Sn1 counts that element's sites, in the structure's order.", "Our list of phases has no other structure of this formula, so none was compared."], "structure": {"cell": {"a": 7.196, "b": 8.318, "c": 7.144, "beta": 109.7}, "sites": [["Sn", "4g", 0.2311, 0.1152, 0.004], ["Sn", "4g", 0.2464, 0.3644, 0.4888], ["P", "2e", 0, 0.1235, 0.25], ["Se", "2e", 0, 0.6259, 0.25], ["Se", "2f", 0.5, 0.375, 0.25], ["Se", "2f", 0.5, 0.8753, 0.25]], "relaxed_in": "r²SCAN+rVV10", "before_relaxation": {"source": "a calculated one from the Alexandria database", "space_group": "P2/c", "cell": {"a": 7.297, "b": 8.374, "c": 7.232, "beta": 109.71}, "sites": [["Sn", "4g", 0.2304, 0.115, 0.0045], ["Sn", "4g", 0.2463, 0.3641, 0.4884], ["P", "2e", 0, 0.1234, 0.25], ["Se", "2e", 0, 0.6256, 0.25], ["Se", "2f", 0.5, 0.3752, 0.25], ["Se", "2f", 0.5, 0.8755, 0.25]]}}, "values": {"formation_energy_eV_per_atom": -0.311, "energy_above_hull_meV_per_atom": 63, "cohesive_energy_eV_per_atom": 3.5, "band_gap_eV": 0.0, "states_at_fermi_level_per_eV_per_atom": 0.34, "unenhanced_sommerfeld_coefficient_mJ_per_K2_per_mol_of_atoms": 0.8, "density_g_per_cm3": 6.13, "volume_Å3_per_atom": 25.16, "magnetic_order": "none", "formation_energy_with_spin_orbit_eV_per_atom": -0.302, "band_gap_with_spin_orbit_eV": 0.0, "states_at_fermi_level_with_spin_orbit_per_eV_per_atom": 0.34, "dimensions_of_bonding": 3, "is_polar": false, "nearest_neighbours_Å": {"Sn–P": 2.8, "Sn–Se": 2.89}, "neighbours": {"Sn1": "2 P at 2.80 and 2.82 Å and 4 Se at 2.92 to 3.07 Å [SnP₂Se₄ octahedron, angles 85 to 94°]", "Sn2": "1 P at 2.83 Å and 5 Se at 2.89 to 3.04 Å [SnPSe₅ octahedron, angles 87 to 93°]", "P": "6 Sn (2 at 2.80, 2 at 2.82 and 2 at 2.83 Å)", "Se1": "6 Sn (2 at 2.94, 2 at 2.96 and 2 at 2.98 Å)", "Se2": "6 Sn (2 at 2.89, 2 at 3.03 and 2 at 3.04 Å)", "Se3": "6 Sn (2 at 2.91, 2 at 2.92 and 2 at 3.07 Å)"}, "shortest_distances_of_other_pairs_Å": {"Sn–Sn": 3.82}, "lowest_mixture_of_other_formulas": [{"formula": "SnSe", "space_group": "Pnma", "share_of_atoms": 0.75, "formation_energy_eV_per_atom": -0.478, "structure_is_from": "the Materials Project"}, {"formula": "SnP", "space_group": "P-3", "share_of_atoms": 0.25, "formation_energy_eV_per_atom": -0.064, "structure_is_from": "our own calculations"}], "energy_above_that_mixture_meV_per_atom": 63}, "notes_on_the_results": {"notes": ["Through its 2 P and 4 Se, Sn1 shares edges with 12 Sn, and corners with 6 Sn (Sn–P/Se–Sn 176 to 177°). Through its 1 P and 5 Se, Sn2 shares edges with 12 Sn, and corners with 6 Sn (Sn–P/Se–Sn 176 to 177°).", "The formation energy is relative to grey Sn, black P (measured enthalpies usually start from red P or else from white P, which lies higher) and trigonal Se.", "No moments survive from a start with parallel spins."], "on_the_method": {"known_error": "On compounds with a large volume per atom in our tests, it missed measured formation enthalpies by 0.06 eV per atom and volumes by 1.7% on average. Its competing phases and elements may have used any of our builds. Put on one zero, their energies agreed within 0.13 meV per atom in nine of ten, but about one magnetic run in fifty ended in another state."}}, "run_times": {"relaxation_and_ground_state": ["The learned potential PET-MAD, first guess at the structure, which DFT may not use (16 atoms): 11 s on 4 vCPUs (AMD EPYC).", "r²SCAN+rVV10 single point (16 atoms, 24 k-points, spin-polarised): 33 s on 4 vCPUs (Intel Xeon).", "r²SCAN+rVV10 single point, 3 runs (16 atoms): from 15 s (72 k-points, light settings) to 31 s (210 k-points) on 16 vCPUs (Intel Xeon), summing to 69 s.", "r²SCAN+rVV10 relaxation, 2 runs (16 atoms): 47 s (5×5×5 k-mesh, 5 steps) and 51 s (210 k-points, 4 steps) on 16 vCPUs (Intel Xeon).", "r²SCAN+rVV10 single point with band energies (16 atoms, 120 k-points, bands at 196 k-points): 49 s on 16 vCPUs (Intel Xeon).", "r²SCAN+rVV10 single point with density of states (16 atoms, 48 k-points, 384-point k-mesh for the density of states): 14 s on 16 vCPUs (AMD EPYC).", "r²SCAN+rVV10+SOC single point with density of states (16 atoms, 48 k-points, 384-point k-mesh for the density of states): 93 s on 16 vCPUs (Intel Xeon).", "Together these used 89 vCPU-minutes."]}}